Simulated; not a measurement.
{"formula": "Sc5AsS4", "space_group": "Immm", "property": "surface energy and work function", "of": {"face": "(0 1 1)", "termination": "half a plane of Sc, with S at 0.51 Å, Sc at 1.02 Å, S at 1.51 Å, Sc at 2.02 Å and As at 2.53 Å beneath it as cut"}, "method": {"name": "r²SCAN on a slab", "program": "dft", "known_error": "In our r²SCAN tests, work functions were 0.2 eV too low on average and up to 0.7 (37 faces of 16 crystals), and five elements' mean surface energies within 21% of measurement; compounds' are untested."}, "notes": ["The surface stress is rough: in our test on one face of a metal, it went from 0.8 to 1.9 N/m with the mesh and the thickness.", "The cut leaves half of one plane on each side, and a face that ends in a whole plane can have very different values.", "The cut breaks 16.7 Sc–S (2.63 to 2.65 Å) and 2.8 Sc–As (2.63 Å) bonds per nm², for the two new faces together.", "The slab is bare and stoichiometric. A learned potential (PET-OMat) chose its cut and starting positions, from which r²SCAN relaxed it. A reconstruction may have been missed, and no other thickness was tried."], "structure": {"cell": {"a": 3.726, "b": 5.267, "c": 18.601}, "sites": [["Sc", "2a", 0, 0, 0], ["Sc", "4i", 0, 0, 0.2004], ["Sc", "4i", 0, 0, 0.3975], ["As", "2d", 0.5, 0, 0.5], ["S", "4j", 0.5, 0, 0.1011], ["S", "4j", 0.5, 0, 0.2984]], "relaxed_in": "r²SCAN", "starting_structure": "a calculated one from the Alexandria database", "slab": {"atoms": 60, "thickness_A": 15.2, "surface_cell": {"a": 7.45, "b": 9.84, "gamma": 79.1}}}, "values": {"surface_energy_J_per_m2": 0.95, "work_function_eV": 2.35, "tensile_surface_stress_averaged_over_directions_N_per_m": 0.3, "outer_atoms_move_out_from_slab_middle_A": {"Sc": -0.23}}, "ground_state": {"method": "r²SCAN", "program": "dft", "energy_above_hull_meV_per_atom": 13, "magnetic_order": "none"}, "notes_on_the_results": {"notes": ["Another cut of this face gives 0.93 J/m², as the mean of its two sides."]}, "run_times": {"this_property": ["The learned potential PET-OMat, first guess at the structure, which DFT may not use (10 atoms): 13 s on 4 vCPUs (AMD EPYC).", "The learned potential PET-OMat, screening and relaxations of candidate slabs, 3 runs (at most 112 atoms): from 24 s (1 face) to 99 s (14 faces) on 16 vCPUs (Intel Xeon), summing to 2.6 min.", "r²SCAN relaxation in a fixed cell, 6 runs (cell with vacuum): from 30 s (40 atoms, 35 k-points, 6 steps) to 95 s (60 atoms, 20 k-points, 6 steps) on 16 vCPUs (AMD EPYC), summing to 5.3 min.", "r²SCAN single point, 10 runs: from 19 s (10 atoms, 1,375 k-points) to 1.8 min (60 atoms, 48 k-points, cell with vacuum) on 16 vCPUs (AMD EPYC), summing to 9.8 min.", "Together these used 4.7 vCPU-hours.", "These runs were for 6 cuts of its faces together."]}}